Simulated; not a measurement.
{"material": "amorphous InGaZnO₄", "defect": "N in place of O", "method": "These results are calculated by density functional theory, in the hybrid HSE06 unless a key names another functional. The film is modelled by 6 periodic cells, with no surface, which were chosen from 8 for a low energy and a wide gap. First the learned potential PET-MAD-S 1.6 quenched them from the melt at about 60 K/ps, with springs to keep hot anions from pairing. r²SCAN then aged each by keeping whichever of over 100 local disturbances lowered it, and r²SCAN+rVV10 relaxed it to zero stress. Plain r²SCAN then relaxed its atoms once more. Each site is a random O atom of a cell. The film only relaxes about the defect, and isn't melted or annealed with it, so an impurity that was there during growth may be bonded otherwise. Our plane-wave PAW DFT code relaxed each charge at fixed volume and spin, first in r²SCAN (500 eV) from distorted starts and from the neighbouring charges' structures, and then in HSE06 (450 eV) from the best of those, at the k-point (¼, ¼, ¼), with Γ too for the band edges. Spin–orbit coupling and zero-point motion are left out. Charged cells have Kumagai and Oba's correction, and vertical levels that of Gake et al., both in our own code, with the film's dielectric constants from perturbation theory in r²SCAN, at Γ in one to three of its cells.", "known_error": "In our tests, mostly on vacancies, H and main-group guests in oxides and nitrides, a site's thermodynamic level in HSE06 moved by 0.05 eV in VASP at the same structures (root mean square), by 0.2 in a cell four times as large, and by 0.2 with 60% more starts, which moved a mean of six sites by 0.1. Most hardly moved, and a few by 1 eV or more. Those starts moved HSE06's vertical levels by 0.4 eV, and formation energies in both HSE06 and r²SCAN by 0.2, apart from two sites in Si₃N₄. Where we compared them, HSE06's gaps of such cells lay from about 1.5 eV under measured ones (SiO₂ and AlN) to about 1 over (Nb₂O₅), so whether a level near an edge is in a real film's gap isn't settled.", "check_against_measurements": "In HSE06, eleven vertical levels in amorphous oxides were 0.9 eV from measured absorption, photoemission and detrapping energies (root mean square), which misses our bar of 0.6, though an absorption also has the attraction that these leave out. The error in a change was 1.2 eV, against 2.1 for predicting none. HSE06's thermodynamic levels in two silicate glasses failed against redox potentials in melts: under 80% of pairs were in order, and changes were worse than predicting none. A melt compensates each charge and these cells don't, and the errors follow the defect's charge, by about 1 eV for each unit.", "definitions": "A level is the Fermi level at which two relaxed charges are equal in energy, whatever barrier lies between them. A vertical level keeps the atoms of its first charge, and has no attraction between electron and hole. Each method's edges are its own highest filled and lowest empty levels of the same cell with nothing added. They can be tail states, and they and the film's own traps can lie on the miscoordinated atoms that a fast quench leaves. U is the level at which a charge gains an electron less that at which it loses one. It is given only at sites where every carrier is on or beside the defect, so its mean needn't be the difference of the mean levels. A carrier counts as spread if under about half of it lies in a sphere of 15 atoms' volume. So small a cell can't hold a shallow, hydrogen-like state. A state with no unpaired electron is spin-restricted. Each method has its own state of each charge, which is the lowest that it found, except that one with a spread carrier has to be 0.7 eV lower to count, and one with a carrier trapped elsewhere 0.5 eV. Charges that weren't tried can be lower, as the film itself can trap further carriers. A bond is any contact within 0.45 Å of the covalent radii's sum that no third atom bridges at over 80°. Formation energies have the Fermi level at the method's own valence edge, and exchange atoms with N₂ molecules and O₂ molecules. They leave out what the glass itself gained, where undoing the defect shows a gain. An atom's spin or share is that in its Voronoi cell.", "charges_tried": ["+1", "0", "−1"], "site": "1 of 6", "place_angstrom": [8.33, 0.29, 7.45], "bonds_of_the_O_that_was_there_in_r2scan": "Zn at 1.94, Zn at 1.95, In at 2.10, Ga at 2.14 Å", "the_host_cells_atoms_by_number_of_bonds_in_r2scan": {"Ga": {"4": 6, "5": 8, "6": 1}, "In": {"5": 6, "6": 9}, "O": {"2": 1, "3": 20, "4": 38, "5": 1}, "Zn": {"4": 11, "5": 3, "6": 1}}, "structure_before_relaxing_made_from_the_r2scan_host": {"lattice_angstrom": [[10.942, -0.154, -0.306], [-0.154, 10.827, 0.158], [-0.302, 0.157, 10.75]], "positions_angstrom": {"Ga1": [3.92, 10.62, 8.98], "Ga2": [4.67, 2.75, 1.48], "Ga3": [8.18, 0.43, 5.32], "Ga4": [5.01, 9.77, 6.33], "Ga5": [0.41, 10.18, 9.8], "Ga6": [4.98, 7.7, 8.51], "Ga7": [7.88, 6.59, 10.1], "Ga8": [2.89, 10.76, 1.01], "Ga9": [5.82, 5.01, 3.67], "Ga10": [0.45, 5.38, 10.34], "Ga11": [8.26, 3.6, 6.56], "Ga12": [8.92, 6.56, 2.73], "Ga13": [6.26, 7.88, 3.9], "Ga14": [7.44, 6.81, 6.64], "Ga15": [8.37, 9.06, 1.46], "In16": [-0.2, 1.94, 5.29], "In17": [5.55, 2.37, 5.08], "In18": [5.66, 10.84, 2.97], "In19": [5.35, 5.43, 0.11], "In20": [1.69, 7.91, 7.05], "In21": [1.86, 0.28, 6.72], "In22": [2.35, 1.67, 3.27], "In23": [3.07, 6.03, 2.58], "In24": [0.12, 4.09, 2.6], "In25": [2.75, 7.51, -0.29], "In26": [2.45, 4.02, 5.53], "In27": [0.57, 8.9, 2.4], "In28": [7.82, 9.44, 8.82], "In29": [8.68, 3.73, 10.2], "In30": [10.15, 1.23, 0.97], "O31": [9.84, 9.07, 9.24], "O32": [10.08, 5.34, 3.38], "O33": [4.79, 6.64, 4.02], "O34": [7.09, 9.92, 10.76], "O35": [3.82, 6.34, 9.24], "O36": [3.52, 3.52, 7.54], "O37": [9.29, 3.31, 8.1], "O38": [1.39, 9.42, 11.23], "O39": [9.79, 8.13, 3.26], "O40": [4.58, 4.26, 5.17], "O41": [9.6, 5.67, 9.81], "O42": [1.33, 4.12, 9.21], "O43": [6.87, 3.57, 4.03], "O44": [0.33, 1.56, 7.42], "O45": [2.93, 1.9, 1.26], "O46": [1.66, 6.07, 0.93], "O47": [4.3, 7.04, 1.15], "O48": [4.81, 9.42, 4.46], "O49": [6.53, 3.07, 7.01], "O50": [3.78, 11.0, 7.17], "O51": [2.11, 4.25, 3.4], "O52": [8.77, 2.26, 5.42], "O53": [2.21, -0.34, 2.62], "O54": [9.93, 10.03, 1.48], "O55": [2.04, 1.89, 5.3], "O56": [8.43, 5.36, 6.09], "O57": [6.29, 0.52, 5.81], "O58": [7.02, 4.96, 10.36], "O59": [2.82, 0.84, 9.75], "O60": [5.72, 6.28, 7.21], "O61": [6.14, 7.41, 10.08], "O62": [4.22, 3.69, 10.53], "O63": [6.76, 8.94, 2.45], "O64": [2.45, 5.96, 6.43], "O65": [1.06, 6.87, 9.0], "O66": [7.18, 8.17, 5.47], "O67": [4.83, 4.52, 2.15], "O68": [5.95, 9.24, 7.88], "O69": [6.26, 1.79, 1.43], "O70": [7.18, 6.3, 3.23], "O71": [4.48, 1.68, 3.42], "O72": [1.47, 9.47, 5.53], "O73": [0.13, 1.08, 10.25], "O74": [8.47, 7.42, 11.72], "O75": [7.66, 0.65, 3.5], "O76": [-0.36, 7.47, 6.56], "O77": [9.75, 10.63, 5.23], "O78": [3.97, 8.96, 9.68], "O79": [1.44, 9.65, 8.36], "O80": [11.18, 1.84, 2.84], "O81": [5.44, 1.08, 9.13], "O82": [4.58, 10.18, 1.33], "O83": [0.31, 4.06, 5.92], "O84": [2.0, 7.68, 3.3], "O85": [8.15, 7.33, 8.29], "O86": [9.11, 3.06, 1.6], "O87": [3.84, 8.24, 6.88], "O88": [8.72, 1.49, -0.64], "O89": [0.32, 3.55, 0.58], "Zn90": [0.23, 3.51, 7.78], "Zn91": [1.79, 2.4, -0.31], "Zn92": [9.68, 1.3, 8.42], "Zn93": [5.19, 4.44, 7.19], "Zn94": [7.72, 2.47, 2.73], "Zn95": [6.65, 0.99, 10.67], "Zn96": [2.66, 5.19, 8.29], "Zn97": [6.65, 1.21, 7.69], "Zn98": [10.31, 8.85, 5.02], "Zn99": [5.57, 8.6, 0.63], "Zn100": [10.29, 5.62, 5.32], "Zn101": [4.0, 2.49, 9.1], "Zn102": [2.89, 9.17, 4.14], "Zn103": [4.2, 6.64, 5.83], "Zn104": [10.15, 7.34, 8.29], "N105": [8.33, 0.29, 7.45]}}, "gap_in_hse06_ev": 2.77, "gap_in_r2scan_ev": 1.57, "levels": [{"charges": "+1/0", "above_valence_edge_in_hse06_ev": 2.4, "below_conduction_edge_in_hse06_ev": 0.37, "above_valence_edge_in_r2scan_ev": 1.28}, {"charges": "0/−1", "above_valence_edge_in_hse06_ev": 1.65, "below_conduction_edge_in_hse06_ev": 1.12, "above_valence_edge_in_r2scan_ev": 0.84}, {"charges": "+1/−1", "above_valence_edge_in_hse06_ev": 2.02, "below_conduction_edge_in_hse06_ev": 0.74, "above_valence_edge_in_r2scan_ev": 1.06}], "vertical_levels": [{"from_charge": "0", "to_charge": "+1", "above_valence_edge_in_hse06_ev": 0.14, "below_conduction_edge_in_hse06_ev": 2.63}, {"from_charge": "0", "to_charge": "−1", "above_valence_edge_in_hse06_ev": 3.58, "below_conduction_edge_in_hse06_ev": -0.81, "notes_on_hse06": ["Here it lies within the conduction band."]}, {"from_charge": "−1", "to_charge": "0", "above_valence_edge_in_hse06_ev": 0.71, "below_conduction_edge_in_hse06_ev": 2.06}], "u_by_charge_in_hse06_ev": {"0": -0.75}, "states_in_hse06": [{"charge": "+1", "unpaired_electrons": 0, "carriers": "on or beside the defect", "lowest_of_the_charges_tried_at_fermi_levels": "below 2.02 eV", "formation_energy_in_hse06_ev": 2.57, "formation_energy_in_r2scan_ev": 3.57, "correction_included_in_hse06_ev": 0.12, "bonds_of_the_added_N": "O at 1.48, Zn at 1.86, Zn at 1.92, In at 2.15 Å", "new_bonds_between_anions": ["O88–N105 at 1.48 Å"], "unpaired_electrons_tried_in_either_method": [0, 2], "starts": {"HSE06": 1, "r²SCAN": 13}, "largest_force_ev_per_angstrom": 0.039, "relaxed_positions_of_atoms_that_moved_over_0.15_angstrom": {"Ga1": [3.7, 10.59, 8.94], "Ga2": [4.61, 2.84, 1.32], "Ga3": [8.17, 0.49, 4.99], "Ga15": [8.36, 9.01, 1.64], "In21": [1.95, 0.3, 6.59], "In28": [7.83, 9.47, 9.05], "O31": [9.93, 9.22, 8.98], "O34": [7.02, 9.84, 10.96], "O57": [6.51, 0.47, 5.88], "O62": [4.15, 3.76, 10.41], "O69": [6.09, 1.8, 1.43], "O71": [4.43, 1.42, 3.7], "O75": [7.67, 0.63, 3.26], "O79": [1.65, 9.77, 8.36], "O81": [5.25, 1.04, 9.13], "O86": [9.07, 2.88, 1.42], "O88": [8.44, 1.35, -0.7], "Zn92": [9.9, 1.2, 8.16], "Zn94": [7.59, 2.51, 2.55], "Zn95": [6.32, 0.8, 10.74], "N105": [8.19, 0.78, 8.75]}}, {"charge": "0", "unpaired_electrons": 1, "carriers": "on or beside the defect", "formation_energy_in_hse06_ev": 4.97, "formation_energy_in_r2scan_ev": 4.85, "bonds_of_the_added_N": "Zn at 1.88, Zn at 1.89, In at 2.06 Å", "atoms_with_most_spin": [{"atom": "N105", "spin": 0.85}], "other_minima": [{"uncorrected_energy_over_this_in_hse06_ev": 0.08, "unpaired_electrons": 1}], "unpaired_electrons_tried_in_either_method": [1], "starts": {"HSE06": 2, "r²SCAN": 12}, "largest_force_ev_per_angstrom": 0.031, "relaxed_positions_of_atoms_that_moved_over_0.15_angstrom": {"Ga3": [8.15, 0.5, 5.02], "O31": [9.85, 8.92, 9.39], "O75": [7.69, 0.65, 3.25], "Zn92": [9.81, 1.34, 8.47], "Zn94": [7.64, 2.54, 2.59], "N105": [8.37, 0.34, 7.82]}}, {"charge": "−1", "unpaired_electrons": 0, "lowest_of_the_charges_tried_at_fermi_levels": "above 2.02 eV", "formation_energy_in_hse06_ev": 6.62, "formation_energy_in_r2scan_ev": 5.69, "correction_included_in_hse06_ev": 0.14, "bonds_of_the_added_N": "Zn at 1.92, Zn at 1.92, Ga at 1.95, In at 2.06 Å", "unpaired_electrons_tried_in_either_method": [0], "starts": {"HSE06": 1, "r²SCAN": 9}, "largest_force_ev_per_angstrom": 0.02, "relaxed_positions_of_atoms_that_moved_over_0.15_angstrom": {"O31": [9.8, 8.97, 9.38]}}]}